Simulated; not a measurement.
{"material": "amorphous SiO₂/largely crystalline HfO₂ with an oxide layer of 75% Sn and 25% Ge", "family": "dipole layers between amorphous silica and largely crystalline hafnia", "design": {"dopant": "Sn", "codopant": "Ge", "share": 25}, "added_cations_1e14_per_cm2": {"Ge": 1.81, "Sn": 5.44}, "method": "Learned potentials made this structure. NEP89 quenched the two films, and PET-MAD relaxed them, and then, with every mass set to 25 u, melted the middle of the stack at 5000 K, held it at 3200 K for 4.5 ps, cooled it to 1400 K in 9 ps and then to 100 K, and relaxed it. r²SCAN at 500 eV (PAW, Γ point, dipole correction) then relaxed it for up to 12 steps, towards 0.12 eV/Å. Atoms tagged 0 stayed where the potentials put them, and those tagged 2 moved as one body. The undoped stacks' and crystalline oxides' values were calculated beforehand in the DFT code, with the same PAW files. A threshold shift is the vacuum step of a blank, which is the same stack with a layer of HfO₂, less this stack's.", "check_against_measurements": "This method missed its check: for six elements, differences between mean shifts were 0.32 V off, where 0.25 was allowed and predicting no change gives 0.44. That supports a large change's direction, and not its size. The other quantities are unchecked. No measured shift was compared for Ge. No measured shift was compared for Sn.", "limits": "There is no silicon channel, gate metal or fixed charge, and the layer was put at the interface by hand. The potentials have no explicit long-range electrostatics. PET-MAD's energies favour large dipoles more than r²SCAN's do, so it probably exaggerates differences between layers. The slab's free faces can set its gap. The melt's height is fixed by an assumed volume for each oxide, which the added thickness mostly repeats.", "note": "This is one small glass. Its step scatters from glass to glass by 0.6 to 1.2 V, depending on the layer, so only the mean of many is a prediction. A state's shares are as the DFT code divides it among the atoms, and another division would give other shares.", "zero_of_the_shifts": "The blank only adds HfO₂ to HfO₂, which should shift nothing, yet its vacuum step lies 0.26 ± 0.05 V from that of the stack with no layer, for an unknown cause. So the zero of these shifts is unsure by about that much, and those from the blank were mostly more negative than the measured ones.", "threshold_shift_of_all_cells_V": {"mean": 0.03, "standard_error": 0.074, "cells": 123, "mean_from_the_stack_with_no_layer": 0.295}, "r2SCAN": {"vacuum_step_hafnia_less_silica_eV": -0.942, "slab_gap_eV": 2.31, "highest_filled_state_shares": {"Si": 0.0, "O": 0.95, "Hf": 0.05, "Sn": 0.0, "Ge": 0.0}, "lowest_empty_state_shares": {"Si": 0.03, "O": 0.58, "Hf": 0.03, "Sn": 0.34, "Ge": 0.02}, "threshold_shift_V": -0.567, "largest_force_left_eV_per_angstrom": 0.095, "dopants": {"Ge": {"effective_coordination_number": 4.32, "oxygen_bond_angstrom": 1.786, "share_of_its_oxygens_on_Si": 0.33, "share_of_its_oxygens_on_Hf": 0.44}, "Sn": {"effective_coordination_number": 4.96, "oxygen_bond_angstrom": 2.028, "share_of_its_oxygens_on_Si": 0.32, "share_of_its_oxygens_on_Hf": 0.52}}, "Si_O_Si_bridges": 42, "oxygens_on_one_Si": 12, "O_O_bonds": 0}, "structure_from_the_learned_potentials": {"cell_angstrom": [10.5, 10.5, 30.0], "elements": "Si O O O O O O Si O Si O O Si O Si Si O O O O O O O Si O Si Si Si O Si O O Si O Si O O O Si Si O O O O O O Si Si O O O O O O Si Si O O O O O Si Si O O O O Si O Si O Si O Hf Hf O Hf Hf Hf O O Hf Hf O O Hf Hf O Hf O O O O O O O Hf O Hf Hf O O O Hf O O O O O O Hf O O Hf O O O Hf O O O Hf O O O Hf O Hf O O O O O O O Hf Hf O Hf Hf O O O O O O Sn O O O O O O O Sn Ge Sn O Ge O Sn O Sn O O Sn O O", "tags": "000101010101000101100110101010011100000101101001111000110010110010111110122221212221221211212122211112212211221111111222222112211121212112212111111111111111111111111111", "positions_angstrom": [[4.192, 7.309, 6.611], [10.113, 2.678, 7.287], [5.676, 0.878, 5.489], [6.021, 2.604, 11.897], [7.445, 2.252, 6.994], [7.942, 2.982, 13.792], [2.158, 2.069, 6.765], [4.933, 9.524, 11.77], [2.629, 6.923, 6.383], [1.212, 3.645, 11.928], [1.363, 6.406, 8.712], [5.329, 2.147, 14.581], [7.486, 5.762, 8.945], [6.693, 7.176, 8.832], [5.198, 10.013, 6.308], [7.959, 0.377, 10.03], [8.448, 8.192, 6.744], [7.574, 5.464, 10.528], [7.725, 7.721, 12.014], [10.499, 6.681, 6.344], [5.989, 3.708, 5.621], [1.725, 2.246, 11.278], [1.919, 7.379, 11.31], [3.377, 1.341, 7.561], [2.923, 9.756, 18.753], [1.363, 6.176, 7.084], [9.158, 3.974, 13.363], [5.959, 2.256, 6.371], [6.314, 9.928, 12.444], [1.162, 3.162, 7.447], [6.44, 9.789, 7.329], [0.729, 6.068, 13.333], [2.312, 6.213, 10.174], [8.544, 10.346, 11.482], [8.837, 1.728, 7.592], [5.156, 6.067, 6.252], [8.263, 9.516, 9.147], [6.666, 4.734, 7.991], [5.213, 7.354, 9.449], [7.09, 9.658, 15.405], [4.788, 8.552, 5.705], [4.262, 0.46, 11.43], [6.025, 5.597, 12.664], [4.737, 2.256, 7.471], [6.386, 0.879, 10.046], [1.644, 3.34, 9.003], [6.424, 5.077, 6.397], [7.779, 9.298, 12.5], [8.549, 5.433, 13.001], [1.809, 3.609, 13.418], [9.89, 2.154, 20.004], [8.926, 6.031, 8.262], [8.643, 1.626, 9.199], [3.774, 10.405, 6.977], [5.217, 1.693, 10.874], [7.451, 6.113, 12.037], [4.245, 7.67, 8.208], [7.83, 5.786, 5.896], [5.225, 8.561, 10.508], [1.404, 4.589, 6.76], [0.489, 8.744, 13.143], [1.452, 7.436, 12.871], [8.938, 6.659, 6.751], [8.978, 0.225, 6.979], [6.155, 9.328, 18.861], [2.813, 1.052, 9.058], [3.993, 6.252, 10.074], [2.586, 2.38, 9.936], [4.147, 2.765, 10.23], [3.972, 8.457, 14.505], [4.168, 8.712, 12.915], [8.029, 9.513, 7.537], [0.394, 0.661, 15.266], [9.624, 1.533, 24.084], [4.376, 9.366, 22.983], [0.877, 7.928, 24.508], [6.124, 1.531, 24.085], [2.838, 0.463, 20.354], [9.624, 6.782, 24.083], [2.436, 2.184, 19.418], [2.626, 8.25, 22.691], [7.873, 9.369, 22.987], [2.625, 6.779, 24.08], [4.267, 4.304, 20.651], [0.871, 5.487, 24.45], [0.875, 4.116, 22.982], [0.794, 3.346, 19.252], [7.87, 5.489, 24.457], [1.071, 8.783, 18.486], [7.904, 9.667, 20.931], [7.876, 2.682, 24.51], [9.464, 8.941, 18.908], [6.125, 3.002, 22.695], [7.552, 6.882, 20.041], [7.876, 7.931, 24.511], [4.374, 7.928, 24.509], [7.873, 4.119, 22.985], [9.647, 4.579, 18.788], [7.73, 7.952, 18.422], [6.191, 0.195, 20.368], [1.446, 7.287, 19.804], [2.625, 2.999, 22.69], [4.372, 2.678, 24.509], [4.391, 8.26, 19.043], [7.87, 0.24, 24.459], [9.613, 0.28, 22.5], [0.43, 2.993, 17.193], [0.778, 5.621, 16.309], [0.877, 2.678, 24.508], [2.62, 0.275, 22.498], [2.524, 5.806, 20.464], [7.534, 0.583, 16.007], [4.731, 1.55, 20.008], [4.314, 3.253, 18.829], [7.653, 1.254, 19.497], [4.38, 9.575, 20.832], [2.448, 4.669, 18.665], [0.875, 9.366, 22.982], [9.623, 8.254, 22.695], [6.12, 0.279, 22.499], [0.871, 0.237, 24.452], [4.374, 4.117, 22.982], [2.621, 5.525, 22.498], [7.681, 4.221, 20.928], [6.464, 4.406, 15.359], [6.125, 6.78, 24.084], [6.119, 5.528, 22.497], [6.16, 5.558, 20.35], [0.942, 9.993, 20.659], [5.768, 6.909, 18.24], [4.375, 0.237, 24.455], [5.426, 9.807, 15.108], [6.126, 8.253, 22.696], [5.236, 1.908, 17.24], [9.612, 5.529, 22.498], [9.49, 4.741, 16.812], [9.528, 0.131, 20.196], [9.624, 3.004, 22.695], [2.625, 1.53, 24.082], [5.998, 6.123, 16.41], [4.374, 5.486, 24.454], [0.521, 0.369, 18.164], [2.659, 1.718, 16.583], [1.093, 4.391, 20.896], [8.069, 9.346, 14.101], [4.343, 6.845, 20.427], [6.058, 3.746, 13.44], [8.047, 6.12, 17.066], [2.938, 4.996, 15.131], [4.804, 7.293, 15.29], [7.232, 8.413, 16.417], [10.086, 3.562, 12.102], [2.468, 7.646, 14.205], [8.24, 3.111, 17.198], [4.217, 0.891, 15.751], [1.286, 4.891, 14.544], [6.821, 2.422, 16.041], [3.011, 7.513, 17.693], [0.933, 1.364, 16.776], [3.056, 9.745, 15.2], [1.001, 9.31, 14.961], [4.567, 4.864, 17.252], [2.757, 5.724, 16.932], [0.596, 8.408, 16.61], [10.032, 4.155, 14.754], [8.129, 3.184, 19.31], [1.813, 4.87, 10.997], [6.246, 3.985, 18.931]]}, "structure_after_r2SCAN": {"cell_angstrom": [10.5, 10.5, 30.0], "elements": "Si O O O O O O Si O Si O O Si O Si Si O O O O O O O Si O Si Si Si O Si O O Si O Si O O O Si Si O O O O O O Si Si O O O O O O Si Si O O O O O Si Si O O O O Si O Si O Si O Hf Hf O Hf Hf Hf O O Hf Hf O O Hf Hf O Hf O O O O O O O Hf O Hf Hf O O O Hf O O O O O O Hf O O Hf O O O Hf O O O Hf O O O Hf O Hf O O O O O O O Hf Hf O Hf Hf O O O O O O Sn O O O O O O O Sn Ge Sn O Ge O Sn O Sn O O Sn O O", "tags": "000101010101000101100110101010011100000101101001111000110010110010111110122221212221221211212122211112212211221111111222222112211121212112212111111111111111111111111111", "positions_angstrom": [[4.192, 7.309, 6.611], [10.113, 2.678, 7.287], [5.676, 0.878, 5.489], [6.076, 2.778, 11.856], [7.445, 2.252, 6.994], [8.11, 3.125, 13.773], [2.158, 2.069, 6.765], [5.065, 9.601, 11.714], [2.629, 6.923, 6.383], [1.356, 3.711, 11.934], [1.363, 6.406, 8.712], [5.574, 2.36, 14.556], [7.486, 5.762, 8.945], [6.693, 7.176, 8.832], [5.198, 10.013, 6.308], [7.994, 0.389, 10.022], [8.448, 8.192, 6.744], [7.657, 5.494, 10.523], [7.906, 7.814, 11.952], [10.499, 6.681, 6.344], [5.989, 3.708, 5.621], [1.845, 2.298, 11.308], [2.042, 7.475, 11.26], [3.377, 1.341, 7.561], [3.344, 10.076, 18.623], [1.363, 6.176, 7.084], [9.34, 4.113, 13.358], [5.959, 2.256, 6.371], [6.467, 9.966, 12.368], [1.162, 3.162, 7.447], [6.44, 9.789, 7.329], [0.941, 6.226, 13.302], [2.364, 6.264, 10.154], [8.693, 10.428, 11.433], [8.837, 1.728, 7.592], [5.156, 6.067, 6.252], [8.263, 9.516, 9.147], [6.666, 4.734, 7.991], [5.213, 7.354, 9.449], [7.352, 9.878, 15.337], [4.788, 8.552, 5.705], [4.372, 0.549, 11.473], [6.184, 5.759, 12.652], [4.737, 2.256, 7.471], [6.435, 0.925, 10.072], [1.644, 3.34, 9.003], [6.424, 5.077, 6.397], [7.947, 9.382, 12.446], [8.723, 5.553, 12.944], [1.995, 3.727, 13.408], [10.303, 2.471, 19.894], [8.926, 6.031, 8.262], [8.643, 1.626, 9.199], [3.774, 10.405, 6.977], [5.289, 1.794, 10.878], [7.61, 6.219, 11.996], [4.245, 7.67, 8.208], [7.83, 5.786, 5.896], [5.255, 8.618, 10.451], [1.404, 4.589, 6.76], [0.72, 8.942, 13.09], [1.636, 7.601, 12.838], [8.938, 6.659, 6.751], [8.978, 0.225, 6.979], [6.564, 9.617, 18.746], [2.813, 1.052, 9.058], [4.053, 6.253, 10.077], [2.631, 2.4, 9.92], [4.198, 2.797, 10.17], [4.145, 8.601, 14.466], [4.351, 8.778, 12.879], [8.029, 9.513, 7.537], [0.665, 0.914, 15.184], [10.074, 1.889, 23.961], [4.827, 9.722, 22.86], [1.328, 8.283, 24.384], [6.576, 1.887, 23.961], [3.277, 0.789, 20.233], [10.074, 7.138, 23.96], [2.844, 2.493, 19.284], [3.076, 8.606, 22.567], [8.324, 9.725, 22.863], [3.076, 7.135, 23.957], [4.691, 4.638, 20.514], [1.322, 5.842, 24.326], [1.326, 4.472, 22.858], [1.206, 3.673, 19.138], [8.32, 5.845, 24.333], [1.486, 9.076, 18.41], [8.334, 10.007, 20.801], [8.327, 3.037, 24.387], [9.88, 9.223, 18.816], [6.576, 3.358, 22.571], [7.975, 7.211, 19.948], [8.327, 8.286, 24.387], [4.825, 8.283, 24.386], [8.324, 4.475, 22.861], [10.038, 4.873, 18.68], [8.143, 8.257, 18.336], [6.618, 0.509, 20.244], [1.869, 7.626, 19.758], [3.076, 3.355, 22.566], [4.824, 3.034, 24.385], [4.794, 8.562, 18.945], [8.321, 0.596, 24.335], [10.064, 0.636, 22.376], [0.8, 3.275, 17.081], [1.133, 5.847, 16.188], [1.328, 3.034, 24.385], [3.071, 0.631, 22.375], [2.954, 6.123, 20.342], [7.84, 0.797, 15.917], [5.148, 1.873, 19.915], [4.712, 3.564, 18.724], [8.069, 1.562, 19.351], [4.813, 9.898, 20.702], [2.822, 4.998, 18.532], [1.326, 9.722, 22.859], [10.074, 8.61, 22.572], [6.571, 0.634, 22.375], [1.322, 0.592, 24.328], [4.826, 4.472, 22.858], [3.072, 5.881, 22.374], [8.102, 4.555, 20.798], [6.76, 4.65, 15.295], [6.576, 7.135, 23.96], [6.57, 5.884, 22.374], [6.576, 5.885, 20.218], [1.383, 10.317, 20.536], [6.158, 7.156, 18.188], [4.826, 0.592, 24.331], [5.703, 10.036, 15.067], [6.577, 8.608, 22.572], [5.585, 2.149, 17.177], [10.063, 5.885, 22.374], [9.826, 5.008, 16.715], [9.968, 0.456, 20.078], [10.075, 3.359, 22.572], [3.076, 1.886, 23.958], [6.379, 6.403, 16.346], [4.825, 5.841, 24.33], [0.89, 0.654, 18.074], [2.976, 1.971, 16.432], [1.527, 4.713, 20.774], [8.284, 9.499, 14.024], [4.762, 7.177, 20.345], [6.217, 3.916, 13.411], [8.415, 6.397, 16.992], [3.256, 5.194, 14.995], [5.019, 7.494, 15.276], [7.49, 8.611, 16.326], [10.24, 3.643, 12.108], [2.642, 7.819, 14.199], [8.597, 3.369, 17.082], [4.536, 1.081, 15.731], [1.568, 5.067, 14.493], [7.161, 2.657, 15.95], [3.38, 7.796, 17.603], [1.256, 1.64, 16.671], [3.315, 9.952, 15.111], [1.25, 9.562, 14.887], [4.928, 5.147, 17.156], [3.146, 6.025, 16.771], [0.926, 8.662, 16.553], [10.24, 4.35, 14.708], [8.53, 3.489, 19.203], [1.908, 4.921, 10.972], [6.658, 4.29, 18.805]]}, "run_times": ["melt and quench of 2 cells with the learned potential PET-MAD, 64 runs (168 atoms): 3,478 to 8,667 s each on 4 vCPUs (AMD EPYC).", "r²SCAN relaxation, 128 runs (168 atoms): 98 to 833 s each on 16 vCPUs (AMD EPYC, Intel Xeon).", "HSE06 single point, 4 runs (168 atoms): 520 to 907 s each on 16 vCPUs (AMD EPYC, Intel Xeon)."]}